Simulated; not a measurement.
{"formula": "YIr2", "space_group": "Fd-3m", "property": "relaxed structure and ground state", "method": {"name": "revPBE+D3", "program": "dft", "in_general": "The crystal is relaxed with density functional theory in a plane-wave PAW code, using revPBE+D3, with spin. That is revPBE, a GGA functional, with the D3(BJ) correction for dispersion forces. DFT starts from a learned potential's guess (PET-MAD or PET-OMat) where that lies near the starting structure, and from the starting structure too where the guess goes far. A few collinear magnetic orders are tried wherever a moment survives, and the relaxation keeps the starting symmetry unless such an order lowers it. All this is at 0 K, for perfectly ordered crystals, without zero-point energy, spin–orbit coupling or a Hubbard U."}, "values": {"volume_Å3_per_atom": 17.46, "density_g_per_cm3": 15.01, "formation_energy_eV_per_atom": -0.771, "band_gap_eV": 0.0, "magnetic_order": "none"}, "structure": {"origin_choice": 2, "cell": {"a": 7.483}, "sites": [["Y", "8a", 0.125, 0.125, 0.125], ["Ir", "16d", 0.5, 0.5, 0.5]], "relaxed_in": "revPBE+D3", "starting_structure": "a measured one from the Crystallography Open Database", "before_relaxation": {"space_group": "Fd-3m", "origin_choice": 2, "cell": {"a": 7.5}, "sites": [["Y", "8a", 0.125, 0.125, 0.125], ["Ir", "16d", 0.5, 0.5, 0.5]]}}, "measured": ["Measured at an unlisted temperature: a = 7.500 Å (Compton and Matthias, Acta Crystallographica 12, 651, 1959; COD 2310885). The relaxed volume is 0.7% smaller."], "notes_on_the_results": {"notes": ["Relaxed YIr₂: space group Fd-3m, 6 atoms in the primitive cell, 17.46 Å³ per atom, 15.01 g/cm³", "Neighbours: Y has 12 Ir at 3.10 Å and 4 Y at 3.24 Å. Ir has 6 Ir at 2.65 Å and 6 Y at 3.10 Å [icosahedron].", "Formation energy: −0.771 eV per atom, from hcp Y (space group P6_3/mmc) and fcc Ir (space group Fm-3m).", "Magnetism: no moments. No lower state came from starting with parallel spins.", "Band gap (revPBE+D3): none, so it is a metal. The density of states at the Fermi level, averaged over about 0.1 eV, is 0.54 per eV per atom."]}, "run_times": {"this_calculation": ["revPBE+D3 single point, 5 runs (6 atoms): from 5 s (5×5×5 k-mesh, spin-polarised) to 9 s (1,024 k-points) on 4 vCPUs (AMD EPYC), summing to 34 s.", "revPBE+D3 relaxation (6 atoms, 7×7×7 k-mesh, 4 steps): 6 s on 4 vCPUs (AMD EPYC).", "revPBE+D3 single point with band energies (6 atoms, 432 k-points, bands at 83 k-points): 6 s on 4 vCPUs (AMD EPYC).", "s-dftd3, D3 dispersion energies at several volumes (6 atoms): 1 s on 4 vCPUs (AMD EPYC).", "Together these used 3.1 vCPU-minutes."]}}